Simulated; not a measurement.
{"formula": "LaIr3", "space_group": "R-3m", "property": "orbital make-up of the electronic states", "method": {"name": "r²SCAN, with Löwdin's projections of the states", "program": "our DFT code", "known_error": "In our tests on 61 crystals, our DFT code and VASP agreed within 0.05 eV on a centre and 1 point on a share nine times in ten, but another choice of orbitals often changes a share by 10 to 60% of itself, and typically moves a centre by 0.1 eV, or by 0.3 for an early metal's d and 0.7 for a metal's p."}, "notes": ["Our DFT code projects the states on free atoms' orbitals, made orthogonal by Löwdin's method, and our own script averages over energy, so counts and shares are approximate.", "A shell's centre is the mean energy of the middle 80% of its filled states, over all its element's atoms, and its marks are the means around their 10% and 90% points. Its count includes its share of the bonds, so a formally empty shell has one too.", "Energies are from the Fermi level, and states are counted down to −12 eV, or −17 for La 5d. A shell may have gaps between its marks, so its centre is a mean and needn't be a level. Weight in a distant band can pull a mark far out, and the centre too.", "Densities of states are of both spins, and are converged to about 5%, except beside narrow peaks and in dips. Those at the Fermi level are averaged over about 0.1 eV, so beside a steep edge they take in its tail.", "The rest of the states lies in shells that aren't named, such as most elements' outer s, or in no orbital, as between the atoms. Most metals' empty p shells aren't projected on, so their neighbours' counts and shares take in part of that weight.", "The d shell of La is wide enough to take in part of the neighbours' states, so its weight in the filled states and at the Fermi level can be too high.", "The f shell of La is empty in the free atom, so its count is mixed in from other states, and its weight in the filled states and at the Fermi level depends much on the projection.", "These states are calculated without spin–orbit coupling, which would split Ir 5d."], "values": {"filled_shells": {"La 5d": {"electrons_per_atom": 2.2, "centre_eV": -2.95, "lower_mark_eV": -5.9, "upper_mark_eV": -0.7}, "La 4f": {"electrons_per_atom": 0.2, "centre_eV": -1.88, "lower_mark_eV": -4.5, "upper_mark_eV": -0.4}, "Ir 5d": {"electrons_per_atom": 7.9, "centre_eV": -2.94, "lower_mark_eV": -5.4, "upper_mark_eV": -0.7}}, "states_at_the_fermi_level_per_eV_per_atom": 0.81, "mean_states_per_eV_per_atom_in_ranges_from_the_fermi_level": {"−1.5 to 0 eV": 1.21, "−0.3 to 0 eV": 0.8, "0 to 0.3 eV": 0.75, "0 to 1.5 eV": 0.65}, "shares_at_the_fermi_level_percent": {"Ir 5d": 81, "La 5d": 8, "La 4f": 2, "the rest": 9}, "states_at_the_fermi_level_per_eV_per_atom_of_its_element": {"La 5d": 0.27, "La 4f": 0.065, "Ir 5d": 0.87}}, "structure": {"cell": {"a": 5.388, "c": 26.555}, "sites": [["La", "3a", 0, 0, 0], ["La", "6c", 0, 0, 0.1395], ["Ir", "3b", 0, 0, 0.5], ["Ir", "6c", 0, 0, 0.3313], ["Ir", "18h", 0.164, 0.836, 0.4133]], "relaxed_in": "r²SCAN", "starting_structure": "a calculated one from the Materials Project"}, "ground_state": {"method": "r²SCAN", "program": "our DFT code", "energy_above_hull_meV_per_atom": 4, "magnetic_order": "none"}, "notes_on_the_results": {"notes": ["Within 1.5 eV of the Fermi level the density of states, per eV and atom and averaged over about 0.1 eV, is highest (1.69) at −1.00 eV. Within 1.5 eV of the Fermi level it is lowest (0.45) at +0.50 eV."]}, "run_times": {"this_property": ["Our DFT code, r²SCAN single point with density of states (12 atoms, 8×8×8 k-mesh, 14×14×14 k-mesh for the density of states): 37 s on 16 vCPUs (AMD EPYC)."]}}